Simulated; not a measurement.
{"property": "XPS core-level shifts at a defect", "host": "silicon", "formula": "Si", "space_group": "Fd-3m", "defect": "Al on a site of Si", "symbol": "Al_Si(-1)", "charge": -1, "series": ["Core-level shifts of the host's atoms around a guest on a site of Si in silicon"], "method": "Every value is calculated by DFT, and not measured, in the plane-wave PAW program VASP 6.6.1. The cell has 216 sites, on a lattice from r²SCAN in our DFT code, with one mean-value k-point, a cutoff of 320 eV and the PAW files Al_GW and Si_GW. The start is the lowest state of this charge in an earlier search of many sites, shapes and spins, in r²SCAN and HSE06. Its relaxation is in the meta-GGA r²SCAN, as a closed shell. That state's bonds, charges and core levels are used to choose at most three atoms, within 5.5 Å of the defect. On that structure, r²SCAN, the screened hybrid HSE06 and the GGA PBEsol give each one's binding energy as the difference of two total energies (ΔSCF), without and with a whole core hole. Its electron leaves the cell, the valence electrons relax, and the atoms and the other core electrons are held. The hole has no spin, and there is no spin–orbit coupling. Such an energy holds a constant of the PAW file, so only its shift is given, from a reference in the same supercell. Our own code aligns each cell with the perfect one by its far atoms' core levels, and takes out the potential of a charged defect's images, as Kumagai and Oba's point charges (Phys. Rev. B 89, 195205) in the crystal's calculated static permittivity. The warm-ups start from neutral atoms' density, which in a charged cell draws a harmless warning from VASP's mixer (BRMIX).", "definitions": "A positive shift is to a higher binding energy. It's that between two peaks of one sample, with one Fermi level, in the limit of few defects. A defect that moves the Fermi level also moves all the peaks together, which isn't counted. A charged defect's own potential is counted, with no screening by free carriers or by a nearby defect of the other sign. The initial-state part is from the Kohn–Sham core level in the ground state, and the screening part is the rest, which is negative where the electrons screen the hole better than at the reference. The final state is the one that an SCF with a closed shell reached, and there are no satellites, widths or intensities. Few atoms lie beside a dilute defect, so a shift doesn't show that its peak could be seen. A small v is a vacancy.", "lab_check": "This method missed its lab check, whose mark was a mean miss of 25%. On 36 shifts of a host's atom with one or two known bonds changed, r²SCAN's mean miss was 0.63 eV, or 56% of the measured shifts' mean size (59% in HSE06 and 52% in PBEsol). Of the 34 that were measured at 0.3 eV or more, it gave 33 the right sign and 1 almost no shift, but it gave the smaller shift of Si–H in silicon the wrong sign. All are lines of O, C, Si, Ge or As, so no metal's line was checked, and none was measured at a lone defect in a bulk crystal. They are of the same bond at a surface, at an interface or in a film, where its strain, screening and charge differ. Our shift was too large in 13 of the 14 where our defect was charged (mostly O–H), and too small in 15 of the 22 where it was neutral. On 6 shifts between two forms of a guest, mostly in heavily doped or implanted samples, r²SCAN's mean miss was 2.55 eV (89%), with every sign right. Most of that miss is from two shifts in SiO₂ between forms of opposite charge, which it made about 2.5 times too large.", "known_error": "In our tests in r²SCAN, a cell about twice as large moved 35 shifts at 16 charged defects by a mean 0.02 eV (1.5% of their mean size) and at most 0.08, and 12 shifts at 6 neutral ones by a mean 0.04 eV (6%) and at most 0.15, at a deep defect in silicon. A cutoff of 600 eV with harder PAW files for the light elements moved 20 shifts by a mean 0.01 eV (0.7%). Like atoms' core levels in the perfect cells differ by up to 0.04 eV, and mostly by under 0.01, so a shift of under 0.1 eV means little. Searching 61 defects again, with three times the random moves, found a lower state at 7 of their 183 stable charges (4%).", "notes": ["Al's own line isn't given, as this defect is the reference for Al's other forms in this crystal.", "With one k-point, atoms that should be alike beside a deep defect in silicon can differ in their places and shifts, and the most shifted of them is the one given. ", "In our tests on a few gas molecules, the frozen core of this PAW file for Si made Si 2p shifts about 10% larger than all-electron ΔSCF's in PySCF with bonds to F or Cl, and about 20% with bonds to O."], "lines": [{"line": "Si 2p", "atom": "Si3", "which": "the Si whose bonds the defect changes most, or one of several such, which is on or near a site of its own, 2.4 Å from the nearest part of the defect", "neighbours_in_r²SCAN": "3 Si at 2.34 Å and 1 Al at 2.41 Å", "against": "the line of Si in the perfect crystal", "shift_eV": {"r²SCAN": -0.85, "HSE06": -0.86, "PBEsol": -0.78}, "agreement_between_methods": "The three methods agree on the sign. They span 0.08 eV, or 10% of their mean size.", "parts_in_r²SCAN_eV": {"initial_state": -0.86, "screening": 0.01}, "alignment_and_images_included_in_r²SCAN_eV": -0.22, "reference_sites_in_r²SCAN": [{"neighbours": "4 Si at 2.36 Å"}]}], "structure_in_r²SCAN": {"shape": "One Al lies on a 4-fold site of Si, with 4 Si at 2.41 to 2.42 Å.", "largest_force_eV_per_Å": 0.02, "triplet_above_the_closed_shell_at_this_structure_and_k_point_eV": 1.04, "nearest_and_most_shifted_atoms": {"columns": "atom, x, y and z (Å from the defect's middle), and initial-state shift (eV; Si 2p) from its own site in the perfect crystal, or for one of the defect's own atoms from its reference", "rows": ["Al1 0.000 0.000 0.000 –", "Si2 -1.399 1.392 -1.391 -0.86", "Si3 1.393 -1.400 -1.389 -0.86", "Si4 1.394 1.391 1.399 -0.86", "Si5 -1.393 -1.398 1.397 -0.84", "Si6 -0.018 2.729 -2.729 -0.33", "Si7 2.732 -0.021 -2.728 -0.33", "Si8 2.732 2.729 0.020 -0.33", "Si9 -2.734 0.014 -2.731 -0.33", "Si10 -2.731 -0.020 2.736 -0.33", "Si11 0.018 2.731 2.736 -0.33", "Si12 -2.735 2.732 -0.014 -0.33", "Si13 0.018 -2.737 -2.730 -0.33", "Si14 -2.732 -2.735 0.018 -0.32", "Si15 2.734 0.015 2.737 -0.32", "Si16 2.734 -2.737 -0.015 -0.32"]}, "primitive_cell_Å": ["0.0000 2.7221 -2.7221", "-2.7221 -2.7221 0.0000", "0.0000 2.7221 2.7221"], "supercell_matrix": [[-3, -6, -3], [-3, 0, 3], [-3, 0, -3]], "nearest_image_Å": 16.3}, "run_times": ["r²SCAN relaxation in VASP, with core levels and a triplet's single point (216 atoms): 602 s on 16 vCPUs (AMD EPYC).", "r²SCAN relaxation of the perfect cell in VASP, with core levels and Bader charges (216 atoms): 466 s on 16 vCPUs (AMD EPYC).", "r²SCAN single point in VASP, and its Bader charges in critic2 (216 atoms): 447 s on 16 vCPUs (Intel Xeon).", "r²SCAN single points without a core hole and with each, in VASP, from a semilocal warm-up, 2 runs (216 atoms): 488 to 539 s each on 16 vCPUs (AMD EPYC, Intel Xeon).", "HSE06 single point without a core hole, in VASP, from a semilocal warm-up, 2 runs (216 atoms): 1,251 to 1,414 s each on 16 vCPUs (AMD EPYC).", "HSE06 single point with a core hole, in VASP, from a semilocal warm-up, 2 runs (216 atoms): 870 to 1,151 s each on 16 vCPUs (AMD EPYC).", "PBEsol single points without a core hole and with each, in VASP, from a semilocal warm-up, 2 runs (216 atoms): 297 to 451 s each on 16 vCPUs (AMD EPYC).", "PBEsol single point without a core hole, in VASP, from a semilocal warm-up (216 atoms): 156 s on 16 vCPUs (AMD EPYC)."]}